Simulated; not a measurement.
{"formula": "Na2O2", "space_group": "P-62m", "property": "second-order optical susceptibility", "method": {"name": "r²SCAN perturbation theory to third order, for the electrons at low frequency with the ions held", "program": "The DFT code, with our own scripts for the figures over directions", "known_error": "In our tests on 17 crystals with gaps over 1.5 eV in r²SCAN, a main entry was typically 15% from the one measured with infrared light and at worst 3 times it, in NaNO₂, and small entries were far rougher."}, "notes": ["The response has local fields but no excitons, and keeps r²SCAN's own gap, which is about 2.7 eV on its k-mesh, though a mesh can miss the band edges.", "d is half of χ⁽²⁾, in Voigt's notation with x along a and z along c. Symmetry, and Kleinman's at low frequency, gives the entries that aren't listed, and all change sign in the inverted crystal.", "A powder's d is Kurtz and Perry's root mean square over orientations, which ignores phase matching. The largest d is a size, without its sign.", "Miller's ratio is the powder's d over the cube of the mean linear susceptibility.", "The remaining notes are on the crystal's structure and ground state.", "The gap in r²SCAN is typically 20 to 30% too narrow, by our tests."], "structure": {"cell": {"a": 6.156, "c": 4.435}, "sites": [["Na", "3f", 0.2999, 0, 0], ["Na", "3g", 0.6343, 0, 0.5], ["O", "2e", 0, 0, 0.3289], ["O", "4h", "1/3", "2/3", 0.1732]], "relaxed_in": "r²SCAN", "starting_structure": "a measured one from the Crystallography Open Database"}, "values": {"powder_d_pm_per_V": 0.22, "largest_d_with_pump_and_harmonic_polarised_alike_pm_per_V": 0.32, "light_polarised_for_that_d": "along a", "d_pm_per_V": {"d11": -0.32}, "refractive_indices_for_light_polarised": {"across c": 1.481, "along c": 1.642}, "miller_ratio_pm_per_V": 0.087}, "ground_state": {"method": "r²SCAN", "program": "dft", "energy_above_hull_meV_per_atom": 0, "magnetic_order": "none"}, "run_times": {"this_property": ["r²SCAN DFPT Raman tensors and χ⁽²⁾ with their ground state (12 atoms, 80 k-points, further k-points of its own for the field's response): 33 s on 16 vCPUs (Intel Xeon)."]}}